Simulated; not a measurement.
{"formula": "Sc5IrIn4", "space_group": "P4/mmm", "property": "magnetic moments under pressure", "method": {"name": "r²SCAN, from cells of slightly less and more volume with the shape and atoms relaxed, at 0 K", "program": "dft", "known_error": "In our tests of r²SCAN on three strongly magnetic metals, the net moment's fall with pressure was within 12% of the measured one in two of them, but three times too small in YFe₂, and in 29 crystals whose d ln m/d ln V was 1 or more, another meta-GGA found no magnetic order in half, and typically differed by a factor of two in the rest."}, "notes": ["The values leave out spin–orbit coupling.", "The remaining notes are on the crystal's structure and ground state.", "r²SCAN can give a metal moments that are too large, or that the real one lacks, and can choose the wrong order."], "caution": "The crystal's structure or ground state is in some doubt; see the notes after the results.", "structure": {"cell": {"a": 3.174, "c": 21.013}, "sites": [["Sc", "1a", 0, 0, 0], ["Sc", "2g", 0, 0, 0.2096], ["Sc", "2g", 0, 0, 0.4215], ["Ir", "1d", 0.5, 0.5, 0.5], ["In", "2h", 0.5, 0.5, 0.1045], ["In", "2h", 0.5, 0.5, 0.3128]], "relaxed_in": "r²SCAN", "starting_structure": "a calculated one from the Alexandria database"}, "values": {"log_moment_slope_with_log_volume": 0.73, "hydrostatic_bulk_modulus_GPa": 81.7}, "ground_state": {"method": "r²SCAN", "program": "dft", "energy_above_hull_meV_per_atom": 4, "magnetic_order": "ferrimagnetic", "kind_of_order_is_decided_in_this_method": false}, "notes_on_the_results": {"notes": ["With 2% less and more volume (steps of 0.02 in ln V), and the shape and atoms relaxed, in the same magnetic order, the pressure changes by +1.71 and −1.55 GPa, which is a bulk modulus of 81.7 GPa. Each 1% of volume changes a by 0.34% and c by 0.32%.", "The integral of the spin density's size, which is 0.18 μB per atom, changes by −1.39% when squeezed and by +1.55% when stretched, so d ln m/d ln V is 0.73. The net moment changes by 0.000 and −0.002 μB per formula unit.", "The remaining notes are on the crystal's structure and ground state.", "The magnetic order is undecided, since the lowest states are too close to rank with confidence."]}, "run_times": {"this_property": ["r²SCAN relaxation in a fixed cell, 7 runs (10 atoms, 484 k-points, spin-polarised): from 19 s to 32 s (both of those: 3 steps) on 16 vCPUs (AMD EPYC), summing to 3.0 min."]}}